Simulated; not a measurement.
{"formula": "AgZn3InS5", "space_group": "P1", "property": "point defect", "of": {"defect": "N on S's site", "site": ["S", "1a", 0.8622, 0.1266, 0.4004]}, "method": {"name": "r²SCAN supercell at one k-point, searched from several starting structures in PBEsol, corrected for its size, and set against HSE06's band edges", "program": "VASP 6.6.1, with our DFT code for the band edges and the permittivity, and pydefect 0.10.1 for the correction", "known_error": "Twenty-four acceptors' levels were 0.26 eV from measured ones on average, and mostly too deep, and localised holes were up to 0.8 eV too deep; formation energies were 0.5 eV off for Schottky and Frenkel pairs, nearly all in halides, and a like calculation of neutral oxygen vacancies was 0.8 eV off."}, "notes": ["N₂ is taken as no richer than at 1000 K and 1 bar, and all else is at 0 K.", "The remaining notes are on the crystal's structure and ground state.", "r²SCAN puts Cu's and Ag's filled d levels too high, so such a compound's gap is typically 0.6 to 1.1 eV too narrow, and can close."], "caution": "Some of these results are doubtful; see the notes after them.", "structure": {"cell": {"a": 6.433, "b": 6.788, "c": 10.397, "alpha": 70.84, "beta": 89.95, "gamma": 89.91}, "sites": [["Ag", "1a", 0, 0, 0], ["Ag", "1a", 0.498, 0.5224, 0.6046], ["Zn", "1a", 0.0013, 0.1942, 0.5921], ["Zn", "1a", 0.4951, 0.9396, 0.7926], ["Zn", "1a", 0.4966, 0.3366, 0.0077], ["Zn", "1a", 0.496, 0.1272, 0.4069], ["Zn", "1a", 0.9893, 0.3921, 0.2111], ["Zn", "1a", 0.9945, 0.8012, 0.4052], ["In", "1a", 0.4966, 0.7371, 0.1987], ["In", "1a", 0.9962, 0.603, 0.803], ["S", "1a", 0.3585, 0.8151, 0.3969], ["S", "1a", 0.3602, 0.1768, 0.5982], ["S", "1a", 0.3605, 0.3867, 0.2072], ["S", "1a", 0.3802, 0.6019, 0.8181], ["S", "1a", 0.3932, 0.0177, 0.9891], ["S", "1a", 0.8579, 0.9498, 0.785], ["S", "1a", 0.8591, 0.3456, 0.0143], ["S", "1a", 0.8622, 0.1266, 0.4004], ["S", "1a", 0.8807, 0.7168, 0.2165], ["S", "1a", 0.8926, 0.5239, 0.596]], "relaxed_in": "r²SCAN", "starting_structure": "a calculated one from the Materials Project"}, "values": {"host_band_gap_eV": 2.41, "stable_charges": [1, 0, -1], "transition_levels": [{"charges": "+1/0", "above_valence_band_eV": 0.12, "below_conduction_band_eV": 2.29}, {"charges": "0/-1", "above_valence_band_eV": 0.17, "below_conduction_band_eV": 2.24}], "formation_energy_with_fermi_level_at_valence_band_top_eV": {"+1": 3.99, "0": 4.11, "-1": 4.28}, "formation_energy_with_fermi_level_in_mid_gap_eV": 3.07, "growth_for_these_energies": {"favours_the_defect": "most", "chemical_potentials_from_elements_at_0_K_eV": {"N": -1.03, "S": -0.69}, "in_equilibrium_with": ["the phases into which the crystal would decompose, in its place", "elemental Ag", "N₂ gas at 1000 K and 1 bar", "solid AgInS₂ from the Materials Project", "solid AgIn₅S₈ from the Materials Project"]}, "unpaired_electrons": {"+1": 0, "0": 1, "-1": 0}}, "ground_state": {"method": "r²SCAN", "program": "our DFT code", "energy_above_hull_meV_per_atom": 15, "magnetic_order": "none"}, "notes_on_the_results": {"notes": ["Charges from +1 to −1 were calculated, in a supercell of 80 atoms whose images lie 12.2 Å apart. There, at one mean-value k-point, away from Γ, VASP relaxed twelve defect structures with PBEsol, and then, with r²SCAN, the best at each charge that the defect held. A relaxation stops, often at its first step in the second functional, once it is predicted to gain under 4 meV more in the first or 8 meV in the second, and that gain is counted. One that runs out of steps may have up to 50 meV left. The size correction (after Kumagai and Oba) uses a static permittivity of 8.7 to 9.1 by axis. Of three sites it is on the one that is lowest at a charge of −1, by 0.09 and 0.11 eV in PBEsol. Its other charges were started only there, and on another site its levels may differ. Of the ten sites that S has, only three were calculated.", "Aligned by the mean electrostatic potential, HSE06's valence-band top lies 0.48 eV below r²SCAN's, and its conduction-band bottom 0.19 eV above r²SCAN's, whose gap is 1.74 eV with the supercell's settings. Unless it is said below, a deep level stays put while those edges move, so its depth changes by that edge's shift.", "At the level (0/−1) the hole is localised on and around one Ag (one with 4 S neighbours), though it is at the point of spreading. Its energy is taken from the orbital that it empties, in the distorted cell with that orbital filled, since r²SCAN would spread it out, and moves with the valence-band top from r²SCAN to HSE06. In our tests holes that spread this far over their neighbours came out 0.2 to 0.3 eV too deep in a cell of the usual size. So this acceptor may really be shallow.", "At a charge of −1, it has 4 Zn at 1.96 Å, where S had 4 Zn at 2.34 to 2.36 Å. At a charge of +1, it has 1 S at 1.80 Å and 3 Zn at 2.04 Å, where S had 4 Zn at 2.34 to 2.36 Å (of which 1 Zn is now 4.16 Å away), and lies 1.2 Å off the site, and one S atom has moved 1.0 Å towards the defect's site. At a charge of 0 the defect has the localised hole. 30% of its orbital is on one Ag, with 30% in all on two S nearby. The Ag's 4 bonds to S, of 2.54 to 2.59 Å, change by between −0.05 and +0.10 Å. The Ag moves 0.18 Å relative to those neighbours.", "These energies put the crystal 15 meV per atom above its competing phases of other formulas, which is within the functional's error, so it is taken as level with them, which narrows the chemical potentials' range or fixes them.", "The following capture's numbers are only for information, and aren't settled, since the carrier is loosely trapped, and in GaN such a one's emission came out 0.8 eV too low. At a charge of 0 the defect can capture an electron from the conduction-band bottom, which frees 2.24 eV. The atoms then move, by 2.7 amu^½ Å in mass-weighted distance, and give 0.27 eV to phonons, so the emission peaks at 1.97 eV. Of that relaxation, 0.09 eV is the correction for the cell's size, mostly for the ions' polarisation beyond it. The motion and its forces are only those within the cell. By the forces that set off that motion, the phonons' mean energy is 28 meV, and so the Huang–Rhys factor is 9.9. That makes the band 0.21 eV wide at half its height in the cold, and 0.29 eV at 300 K. The two states' parabolas cross 3.5 eV up, which is the classical barrier to capture without light. Any error in HSE06's gap passes into these energies.", "The charge 0 is stable by only 0.02 eV, which is within this method's error, so it may not be stable at all. Only the nearest neighbours are listed, so longer bonds may be left out. HSE06 often makes so wide a gap too narrow, by a few tenths of an eV or, in the widest, by over 2 eV, so levels may lie further from one edge or both than is given, and one just inside the true gap may be missed. The edges' error also passes into the formation energies of charged states, and of those with a shallow or localised carrier."]}, "run_times": {"this_property": ["Our DFT code, r²SCAN single point (20 atoms, 24 k-points): 15 s on 4 vCPUs (AMD EPYC).", "Our DFT code, HSE06 single point (20 atoms, 24 k-points): 79 s on 32 vCPUs (AMD EPYC).", "Our DFT code, r²SCAN single point with band energies (20 atoms, 54 k-points, bands at 4 k-points): 31 s on 4 vCPUs (AMD EPYC).", "Our DFT code, r²SCAN DFPT Γ-point phonons, permittivity and Born charges with their ground state (20 atoms, 36 k-points, further k-points of its own for the field's response): 11 s on one H100 GPU.", "pydefect, finite-size charge corrections, 15 runs: 2 s each on 4 vCPUs, summing to 30 s.", "Its runs, timed or not, include those on the perfect crystal, and any on an element, but not those behind its hull of competing phases."]}}